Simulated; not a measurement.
{"material": "amorphous Hf₈₈Al₁₂ oxide", "family": "amorphous high-κ oxides", "design": {"base": "Hf", "second": "Al", "second_percent": 12, "third": null, "third_percent": 0, "fourth": null, "fourth_percent": 0, "nitrogen": 0}, "nominal_atomic_percent": {"Al": 4.08, "Hf": 29.93, "O": 65.99}, "method": "One cell of this glass, which learned potentials quenched from the melt and DFT then relaxed. One cell's values scatter about the glass's. Springs kept the hot anions from pairing. So fast a quench leaves more disorder than a real glass has, and the composition may really crystallise or unmix. VASP then calculated the cells in r²SCAN+rVV10 at one k-point, without spin. A cell counts as relaxed if no force is over 0.15 eV/Å. A learned potential proposes how the ions follow a strain or a field, and directions in which it slides are pinned. That can leave one cell's modulus a fifth too high. The moduli are Voigt's averages, an upper bound. Neighbours are counted within 1.32 times the cation's usual distance to its three nearest anions, and their means are over the cations. The mean bond length averages each kind of bond's median. The formation energy is from the elements' crystals and molecules, whose runs had their own cutoff and k-meshes, with no correction. The electrons' responses are plain r²SCAN's. The spectrum is of independent electrons on a finer mesh, with the empty bands raised by HSE06's shift. Tauc's line is fitted where α is 30,000 to 200,000 per cm, and no gap is given where it ends well below the cells' lowest transitions. The index is at 633 nm, from ε∞ in a finite field, with that spectrum's dispersion.", "check_against_measurements": {"summary": "Against measurements on dense films and bulk glasses of oxides and oxynitrides, this method's mean error, and its root-mean-square error in a change, were: density 1% low and 5% (45 cases); Young's modulus 18% low and 21% (29 cases); index 1% high and 3% (34 cases); dielectric constant κ 3% low and 37% (76 cases); Tauc gap 13% low and 23% (31 cases, and 1 with no value). Over amorphous materials of all sorts, they were 1% high and 2% for 50 bond lengths, and 1% high and 13% for 53 coordination numbers. No formation energy or thermal conductivity was compared.", "properties": {"density": {"bar": "met", "least_change_taken_as_resolved": "12%"}, "Young's modulus": {"bar": "missed, with an error in a change of 21% (23% among films), against a bar of 11% and 64% for predicting no change", "least_change_taken_as_resolved": "26%"}, "refractive index": {"bar": "missed, with an error in a change of 4.1% among films, against a bar of 3.5% and 19% for predicting no change", "least_change_taken_as_resolved": "7%"}, "dielectric constant κ": {"bar": "missed, with an error in a change of 37% (45% among films), against a bar of 15% and 90% for predicting no change", "least_change_taken_as_resolved": "57%"}, "Tauc gap": {"bar": "missed, with an error in a change of 23%, against a bar of 9% and 39% for predicting no change", "least_change_taken_as_resolved": "26%"}, "mean bond length": {"bar": "missed, with an error in a change of 2.7% among films, against a bar of 2% and 22% for predicting no change", "least_change_taken_as_resolved": "4%"}, "mean coordination number": {"bar": "missed, with an error in a change of 13% (15% among films), against a bar of 10% and 69% for predicting no change", "least_change_taken_as_resolved": "17%"}}}, "atoms_in_the_cell": {"Al": 4, "Hf": 30, "O": 66}, "density_g_per_cm3": 8.521, "youngs_modulus_gpa": 137.906, "mean_coordination": 6.0, "mean_bond_length_angstrom": 2.078, "formation_energy_ev_per_atom": -3.643, "static_dielectric_constant": 15.881, "refractive_index": 2.014, "tauc_gap_ev": 5.535, "bulk_modulus_gpa": 118.401, "shear_modulus_gpa": 52.802, "electronic_dielectric_constant": 3.944, "hse06_gap_between_levels_at_gamma_ev": 5.285, "failures": [], "structure_from_the_learned_potential": {"cubic_cell_side_angstrom": 10.841, "positions_angstrom": {"Al": [[8.227, 7.341, 4.754], [2.676, 0.806, 0.929], [5.26, 10.43, 1.434], [1.82, 8.902, 5.896]], "Hf": [[1.787, 3.61, 2.294], [6.161, 7.029, 0.187], [4.817, 3.876, 4.685], [7.824, 8.036, 7.923], [7.671, 3.588, 6.229], [4.633, 4.097, 1.274], [10.427, 2.666, 7.649], [4.561, 9.661, 9.419], [2.383, 7.483, 8.489], [8.594, 10.122, 4.754], [3.094, 9.046, 3.165], [8.854, 4.887, 9.583], [9.763, 2.123, 3.724], [8.076, 9.858, 0.752], [5.163, 8.648, 5.701], [10.815, 6.876, 3.621], [8.084, 0.273, 8.416], [1.606, 0.155, 8.542], [5.864, 3.117, 9.3], [5.167, 5.898, 8.159], [9.941, 7.725, 10.57], [7.283, 2.228, 1.171], [2.744, 3.858, 7.24], [4.817, 1.264, 6.828], [7.602, 4.727, 3.073], [10.755, 9.959, 2.372], [1.463, 1.088, 5.337], [10.461, 6.034, 6.894], [1.871, 6.596, 0.998], [10.438, 1.627, 10.819]], "O": [[4.255, 7.855, 4.232], [7.558, 3.628, 10.43], [9.526, 6.869, 8.702], [1.85, 10.478, 2.008], [6.785, 0.371, 1.667], [0.214, 7.874, 1.734], [3.349, 2.42, 5.64], [0.834, 4.457, 7.526], [1.443, 8.159, 4.247], [6.358, 9.607, 8.494], [6.537, 4.972, 4.797], [6.091, 3.26, 2.662], [1.613, 1.958, 7.434], [10.352, 0.813, 8.738], [4.186, 4.939, 6.244], [2.426, 9.309, 9.365], [9.955, 1.012, 1.891], [6.245, 1.347, 8.374], [10.141, 9.804, 0.404], [3.211, 2.35, 1.552], [8.267, 0.947, 10.498], [8.544, 6.8, 6.385], [8.164, 1.126, 4.302], [5.999, 7.345, 7.032], [8.77, 3.792, 4.571], [9.666, 5.791, 0.228], [7.057, 6.558, 9.297], [10.606, 0.06, 4.242], [6.142, 5.684, 1.681], [10.53, 2.125, 5.72], [5.44, 2.461, 0.297], [7.064, 8.63, 4.769], [3.686, 4.357, 3.147], [0.485, 3.049, 1.013], [6.536, 4.402, 7.814], [8.023, 7.788, 0.666], [8.44, 2.004, 7.32], [3.667, 0.23, 8.163], [2.583, 10.3, 4.864], [9.181, 4.438, 7.464], [8.694, 9.633, 2.646], [3.367, 8.428, 6.862], [1.12, 2.353, 3.708], [8.697, 6.378, 3.364], [8.455, 9.854, 6.837], [1.052, 5.532, 2.532], [5.399, 10.59, 5.843], [1.022, 10.277, 6.769], [3.241, 7.828, 1.528], [6.002, 2.555, 5.752], [4.101, 2.955, 8.327], [5.899, 9.108, 0.398], [8.693, 3.271, 2.141], [4.514, 10.323, 2.916], [8.644, 9.216, 9.437], [4.505, 7.575, 9.467], [4.103, 0.035, 0.18], [5.178, 4.996, 10.143], [9.722, 8.343, 4.623], [0.984, 7.564, 7.043], [1.078, 7.11, 10.047], [0.085, 5.606, 5.086], [10.049, 3.259, 9.616], [2.844, 4.896, 0.729], [1.499, 0.969, 10.448], [3.128, 5.623, 8.353]]}}, "structure_relaxed_by_dft": {"cubic_cell_side_angstrom": 10.83, "positions_angstrom": {"Al": [[8.221, 7.339, 4.743], [2.661, 0.807, 0.93], [5.241, 10.419, 1.426], [1.807, 8.896, 5.895]], "Hf": [[1.792, 3.613, 2.303], [6.141, 7.018, 0.177], [4.828, 3.854, 4.675], [7.819, 8.029, 7.909], [7.673, 3.598, 6.217], [4.625, 4.104, 1.275], [10.419, 2.661, 7.643], [4.553, 9.66, 9.405], [2.392, 7.476, 8.483], [8.582, 10.115, 4.756], [3.093, 9.035, 3.163], [8.829, 4.875, 9.562], [9.759, 2.118, 3.715], [8.055, 9.833, 0.75], [5.155, 8.643, 5.703], [10.799, 6.861, 3.61], [8.088, 0.277, 8.415], [1.607, 0.165, 8.536], [5.85, 3.109, 9.301], [5.167, 5.886, 8.133], [9.927, 7.715, 10.552], [7.261, 2.22, 1.179], [2.742, 3.862, 7.226], [4.816, 1.271, 6.823], [7.601, 4.721, 3.067], [10.74, 9.935, 2.379], [1.459, 1.087, 5.334], [10.456, 6.029, 6.887], [1.86, 6.59, 0.99], [10.421, 1.63, 10.815]], "O": [[4.254, 7.841, 4.224], [7.546, 3.609, 10.426], [9.515, 6.855, 8.689], [1.839, 10.466, 2.006], [6.77, 0.357, 1.649], [0.21, 7.856, 1.718], [3.357, 2.424, 5.635], [0.827, 4.452, 7.523], [1.423, 8.178, 4.231], [6.36, 9.591, 8.495], [6.544, 4.965, 4.8], [6.082, 3.264, 2.679], [1.616, 1.962, 7.426], [10.339, 0.81, 8.731], [4.215, 4.927, 6.244], [2.423, 9.306, 9.352], [9.966, 0.999, 1.898], [6.24, 1.342, 8.376], [10.118, 9.782, 0.414], [3.201, 2.352, 1.548], [8.264, 0.943, 10.493], [8.541, 6.788, 6.369], [8.15, 1.13, 4.277], [6.0, 7.338, 7.021], [8.773, 3.789, 4.554], [9.641, 5.777, 0.225], [7.042, 6.551, 9.276], [10.588, 0.061, 4.247], [6.142, 5.668, 1.678], [10.513, 2.116, 5.719], [5.426, 2.461, 0.311], [7.05, 8.617, 4.77], [3.677, 4.356, 3.151], [0.473, 3.046, 1.036], [6.549, 4.388, 7.826], [7.999, 7.768, 0.653], [8.431, 2.003, 7.316], [3.665, 0.246, 8.164], [2.593, 10.292, 4.873], [9.174, 4.434, 7.45], [8.68, 9.626, 2.649], [3.364, 8.43, 6.855], [1.128, 2.353, 3.716], [8.704, 6.37, 3.363], [8.447, 9.842, 6.833], [1.067, 5.532, 2.533], [5.419, 10.582, 5.857], [1.014, 10.269, 6.768], [3.238, 7.824, 1.512], [6.012, 2.551, 5.755], [4.101, 2.961, 8.314], [5.873, 9.095, 0.392], [8.682, 3.256, 2.132], [4.506, 10.329, 2.918], [8.642, 9.201, 9.427], [4.49, 7.572, 9.43], [4.085, 0.042, 0.178], [5.174, 4.996, 10.133], [9.713, 8.342, 4.613], [0.985, 7.561, 7.035], [1.073, 7.107, 10.023], [0.102, 5.599, 5.08], [10.037, 3.259, 9.606], [2.841, 4.892, 0.725], [1.489, 0.976, 10.438], [3.124, 5.615, 8.331]]}}, "run_times": ["melt and quench on the learned potential PET-MAD-S 1.6, 4 runs (100 atoms): 3,828 to 9,677 s each on 4 vCPUs (AMD EPYC, Intel Xeon).", "r²SCAN+rVV10 relaxation in VASP, 6 runs (100 atoms): 263 to 546 s each on 16 vCPUs (AMD EPYC, Intel Xeon).", "r²SCAN response to a field in VASP, 4 runs (100 atoms): 791 to 1,707 s each on 16 vCPUs (AMD EPYC, Intel Xeon).", "r²SCAN+rVV10 force constants in VASP, 4 runs (100 atoms): 533 to 1,133 s each on 16 vCPUs (AMD EPYC, Intel Xeon).", "r²SCAN+rVV10 elastic constants in VASP, 6 runs (100 atoms): 914 to 2,275 s each on 16 vCPUs (AMD EPYC, Intel Xeon).", "HSE06 levels in VASP, 4 runs (100 atoms): 156 to 182 s each on 16 vCPUs (Intel Xeon).", "r²SCAN optical spectrum in VASP, 4 runs (100 atoms): 500 to 559 s each on 16 vCPUs (AMD EPYC, Intel Xeon).", "melt and quench on the learned potential PET-MAD-S 1.6 (with VASP's single points, to correct its pressure), 2 runs (100 atoms): 6,383 to 8,681 s each on 4 vCPUs (AMD EPYC)."]}